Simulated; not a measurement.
{"material": "amorphous SiO₂/largely crystalline HfO₂ with an oxide layer of 75% Te and 25% Ga", "family": "dipole layers between amorphous silica and largely crystalline hafnia", "design": {"dopant": "Ga", "codopant": "Te", "share": 75}, "added_cations_1e14_per_cm2": {"Ga": 1.81, "Te": 5.44}, "method": "Learned potentials made this structure. NEP89 quenched the two films, and PET-MAD relaxed them, and then, with every mass set to 25 u, melted the middle of the stack at 5000 K, held it at 3200 K for 4.5 ps, cooled it to 1400 K in 9 ps and then to 100 K, and relaxed it. r²SCAN at 500 eV (PAW, Γ point, dipole correction) then relaxed it for up to 12 steps, towards 0.12 eV/Å. Atoms tagged 0 stayed where the potentials put them, and those tagged 2 moved as one body. The undoped stacks' and crystalline oxides' values were calculated beforehand in the DFT code, with the same PAW files. A threshold shift is the vacuum step of a blank, which is the same stack with a layer of HfO₂, less this stack's.", "check_against_measurements": "This method missed its check: for six elements, differences between mean shifts were 0.32 V off, where 0.25 was allowed and predicting no change gives 0.44. That supports a large change's direction, and not its size. The other quantities are unchecked. No measured shift was compared for Ga. No measured shift was compared for Te.", "limits": "There is no silicon channel, gate metal or fixed charge, and the layer was put at the interface by hand. The potentials have no explicit long-range electrostatics. PET-MAD's energies favour large dipoles more than r²SCAN's do, so it probably exaggerates differences between layers. The slab's free faces can set its gap. The melt's height is fixed by an assumed volume for each oxide, which the added thickness mostly repeats.", "note": "This is one small glass. Its step scatters from glass to glass by 0.6 to 1.2 V, depending on the layer, so only the mean of many is a prediction. A state's shares are as the DFT code divides it among the atoms, and another division would give other shares.", "zero_of_the_shifts": "The blank only adds HfO₂ to HfO₂, which should shift nothing, yet its vacuum step lies 0.26 ± 0.05 V from that of the stack with no layer, for an unknown cause. So the zero of these shifts is unsure by about that much, and those from the blank were mostly more negative than the measured ones.", "threshold_shift_of_all_cells_V": {"mean": -0.64, "standard_error": 0.068, "cells": 127, "mean_from_the_stack_with_no_layer": -0.374}, "r2SCAN": {"vacuum_step_hafnia_less_silica_eV": -0.687, "slab_gap_eV": 3.107, "highest_filled_state_shares": {"Si": 0.04, "O": 0.93, "Hf": 0.0, "Te": 0.03, "Ga": 0.0}, "lowest_empty_state_shares": {"Si": 0.02, "O": 0.48, "Hf": 0.01, "Te": 0.49, "Ga": 0.0}, "threshold_shift_V": -1.226, "largest_force_left_eV_per_angstrom": 0.1, "dopants": {"Ga": {"effective_coordination_number": 3.94, "oxygen_bond_angstrom": 1.86, "share_of_its_oxygens_on_Si": 0.38, "share_of_its_oxygens_on_Hf": 0.5}, "Te": {"effective_coordination_number": 3.19, "oxygen_bond_angstrom": 1.911, "share_of_its_oxygens_on_Si": 0.24, "share_of_its_oxygens_on_Hf": 0.59}}, "Si_O_Si_bridges": 44, "oxygens_on_one_Si": 8, "O_O_bonds": 0}, "structure_from_the_learned_potentials": {"cell_angstrom": [10.5, 10.5, 30.0], "elements": "Si Si O O O O Si Si O Si Si Si O O Si O O O O O Si Si Si O Si Si O O Si Si O Si O O O O O Si Si O O O O O O O O O O O Si O Si O O O Si O O O Si O O O O O O O O Si Si O O O O O O O O Hf Hf O Hf Hf O O Hf O O Hf Hf O O O Hf O O O O O O O Hf O O Hf Hf Hf Hf O O Hf Hf O O O Hf Hf O O O O O O Hf O O Hf Hf O O O O Hf O O Hf O O O Hf O Hf O O O Te O O O Te Te O Ga O O O O Te Te Ga O O Te O O O", "tags": "01010001011101111101010101100000111011110001101110110101101000011001101012222211222222211221121212121111111222211221222111212212121221111122111111111111111111111111111", "positions_angstrom": [[0.085, 1.847, 6.462], [1.025, 8.12, 9.454], [5.733, 1.923, 9.125], [2.563, 4.36, 12.179], [9.48, 2.924, 5.831], [9.494, 8.159, 6.402], [8.336, 3.964, 6.458], [2.08, 8.628, 12.257], [6.788, 7.422, 6.172], [3.092, 2.838, 11.719], [6.872, 1.47, 10.187], [7.383, 3.325, 12.716], [6.843, 3.628, 5.883], [4.547, 6.366, 12.061], [4.802, 7.822, 11.38], [8.855, 3.887, 12.369], [6.473, 7.65, 18.721], [9.386, 8.878, 14.477], [8.656, 5.58, 6.354], [6.216, 8.287, 11.989], [0.212, 9.227, 6.753], [9.53, 4.73, 11.169], [4.4, 2.756, 8.73], [8.804, 9.468, 17.169], [8.275, 7.118, 6.834], [8.813, 7.16, 9.872], [1.22, 8.825, 10.9], [4.267, 8.167, 5.391], [3.259, 9.254, 6.141], [3.869, 7.798, 8.509], [1.657, 8.867, 6.03], [5.261, 3.991, 6.144], [7.468, 2.964, 14.291], [8.402, 5.796, 10.639], [1.93, 7.113, 12.836], [4.216, 2.88, 5.519], [1.037, 0.696, 18.916], [8.421, 2.371, 15.482], [7.35, 9.337, 11.487], [3.624, 3.079, 10.138], [1.594, 2.156, 5.913], [10.28, 0.24, 6.266], [2.362, 7.375, 8.937], [4.851, 7.826, 9.785], [3.649, 8.82, 11.868], [8.092, 7.309, 8.454], [8.365, 1.595, 9.567], [1.704, 1.857, 11.704], [6.92, 2.231, 11.629], [3.715, 9.208, 7.712], [1.175, 1.03, 12.984], [8.516, 8.474, 10.782], [5.203, 6.975, 6.07], [1.253, 1.963, 14.333], [8.313, 3.641, 8.039], [7.774, 10.099, 12.84], [9.038, 10.351, 13.806], [0.012, 2.103, 8.064], [10.377, 7.012, 9.538], [4.516, 6.73, 7.51], [3.172, 1.799, 6.19], [5.078, 5.465, 5.444], [3.427, 1.845, 7.801], [0.308, 5.556, 11.622], [9.98, 3.686, 10.037], [3.462, 0.288, 5.634], [4.916, 3.97, 7.757], [6.276, 4.505, 12.556], [6.653, 10.388, 10.488], [9.313, 2.744, 8.932], [1.498, 5.481, 12.715], [0.502, 9.185, 8.372], [10.145, 0.488, 12.813], [4.381, 4.306, 22.796], [1.904, 2.551, 24.554], [4.713, 6.056, 24.608], [9.963, 2.548, 24.609], [1.905, 6.053, 24.555], [0.746, 2.463, 20.678], [7.591, 5.994, 19.403], [3.27, 9.553, 23.081], [7.153, 9.554, 24.553], [5.858, 7.802, 24.183], [0.607, 4.298, 24.184], [4.381, 0.804, 22.797], [1.853, 7.803, 22.595], [0.606, 7.799, 24.182], [6.416, 4.351, 18.889], [8.704, 0.835, 19.107], [0.609, 0.799, 24.184], [8.521, 9.552, 23.081], [4.469, 6.127, 16.887], [4.584, 8.802, 15.195], [9.633, 0.8, 22.796], [4.994, 0.872, 20.57], [7.104, 7.799, 22.596], [0.618, 6.03, 21.059], [1.904, 9.551, 24.554], [8.793, 9.478, 20.893], [7.155, 6.054, 24.555], [6.07, 2.654, 20.782], [0.785, 9.547, 20.736], [4.925, 4.303, 20.372], [3.787, 3.958, 18.651], [1.382, 7.642, 19.218], [10.254, 7.801, 20.626], [10.235, 4.254, 20.619], [3.27, 6.055, 23.081], [5.856, 0.802, 24.183], [4.712, 9.552, 24.608], [7.151, 2.551, 24.553], [2.245, 2.47, 19.251], [5.032, 7.9, 20.435], [9.964, 6.05, 24.606], [1.853, 4.302, 22.598], [3.55, 6.053, 20.779], [8.52, 2.549, 23.082], [8.521, 6.05, 23.081], [4.71, 2.555, 24.609], [6.126, 9.636, 20.355], [6.147, 9.859, 17.344], [4.025, 8.23, 18.734], [9.631, 4.298, 22.797], [2.463, 9.597, 17.235], [3.271, 2.554, 23.081], [7.103, 0.801, 22.597], [6.007, 0.715, 14.974], [5.856, 4.303, 24.184], [7.619, 2.681, 19.34], [7.101, 4.304, 22.598], [8.707, 6.022, 21.021], [1.853, 0.804, 22.596], [9.632, 7.801, 22.794], [2.342, 9.525, 19.3], [5.995, 6.08, 20.679], [6.177, 1.294, 18.852], [10.171, 0.746, 20.506], [3.545, 2.651, 20.917], [4.382, 7.804, 22.794], [9.963, 9.55, 24.608], [7.773, 9.449, 19.047], [8.93, 4.341, 19.05], [5.186, 8.021, 16.982], [3.636, 9.48, 20.982], [8.95, 7.651, 19.052], [8.798, 2.585, 20.988], [4.521, 10.444, 14.066], [1.894, 9.989, 13.207], [4.184, 4.868, 14.446], [3.6, 0.796, 19.163], [5.506, 5.849, 13.637], [8.918, 7.944, 16.13], [0.793, 5.053, 14.076], [0.871, 3.655, 15.187], [9.687, 3.272, 15.862], [2.104, 4.607, 16.319], [2.206, 2.16, 17.14], [3.39, 0.771, 15.369], [5.691, 1.163, 16.938], [3.922, 4.336, 16.59], [2.011, 6.008, 19.784], [8.832, 0.872, 15.023], [7.089, 7.479, 16.027], [1.676, 0.544, 16.332], [1.318, 4.391, 19.237], [7.431, 2.191, 16.84], [4.087, 2.066, 12.7]]}, "structure_after_r2SCAN": {"cell_angstrom": [10.5, 10.5, 30.0], "elements": "Si Si O O O O Si Si O Si Si Si O O Si O O O O O Si Si Si O Si Si O O Si Si O Si O O O O O Si Si O O O O O O O O O O O Si O Si O O O Si O O O Si O O O O O O O O Si Si O O O O O O O O Hf Hf O Hf Hf O O Hf O O Hf Hf O O O Hf O O O O O O O Hf O O Hf Hf Hf Hf O O Hf Hf O O O Hf Hf O O O O O O Hf O O Hf Hf O O O O Hf O O Hf O O O Hf O Hf O O O Te O O O Te Te O Ga O O O O Te Te Ga O O Te O O O", "tags": "01010001011101111101010101100000111011110001101110110101101000011001101012222211222222211221121212121111111222211221222111212212121221111122111111111111111111111111111", "positions_angstrom": [[0.085, 1.847, 6.462], [1.02, 8.11, 9.447], [5.733, 1.923, 9.125], [2.583, 4.365, 12.161], [9.48, 2.924, 5.831], [9.494, 8.159, 6.402], [8.336, 3.964, 6.458], [2.086, 8.606, 12.245], [6.788, 7.422, 6.172], [3.123, 2.855, 11.69], [6.876, 1.454, 10.173], [7.409, 3.292, 12.687], [6.843, 3.628, 5.883], [4.607, 6.348, 11.998], [4.823, 7.819, 11.348], [8.877, 3.845, 12.323], [6.683, 7.624, 18.558], [9.506, 8.879, 14.321], [8.656, 5.58, 6.354], [6.225, 8.307, 11.964], [0.212, 9.227, 6.753], [9.552, 4.722, 11.156], [4.4, 2.756, 8.73], [8.985, 9.426, 17.006], [8.275, 7.118, 6.834], [8.829, 7.139, 9.859], [1.211, 8.798, 10.899], [4.267, 8.167, 5.391], [3.259, 9.254, 6.141], [3.869, 7.798, 8.509], [1.657, 8.867, 6.03], [5.261, 3.991, 6.144], [7.542, 2.986, 14.27], [8.416, 5.783, 10.634], [1.946, 7.1, 12.849], [4.216, 2.88, 5.519], [1.252, 0.657, 18.786], [8.533, 2.35, 15.408], [7.371, 9.331, 11.441], [3.642, 3.121, 10.12], [1.594, 2.156, 5.913], [10.28, 0.24, 6.266], [2.362, 7.375, 8.937], [4.876, 7.848, 9.759], [3.65, 8.786, 11.839], [8.092, 7.309, 8.454], [8.372, 1.598, 9.568], [1.763, 1.853, 11.637], [6.927, 2.175, 11.633], [3.715, 9.208, 7.712], [1.226, 1.026, 12.91], [8.54, 8.451, 10.769], [5.203, 6.975, 6.07], [1.33, 1.94, 14.261], [8.313, 3.641, 8.039], [7.817, 10.106, 12.773], [9.114, 10.351, 13.694], [0.012, 2.103, 8.064], [10.39, 6.982, 9.515], [4.516, 6.73, 7.51], [3.172, 1.799, 6.19], [5.078, 5.465, 5.444], [3.427, 1.845, 7.801], [0.306, 5.554, 11.661], [10.01, 3.703, 10.006], [3.462, 0.288, 5.634], [4.916, 3.97, 7.757], [6.306, 4.47, 12.497], [6.669, 10.362, 10.428], [9.313, 2.744, 8.932], [1.517, 5.465, 12.732], [0.502, 9.185, 8.372], [10.194, 0.513, 12.693], [4.626, 4.273, 22.625], [2.149, 2.517, 24.382], [4.958, 6.022, 24.436], [10.208, 2.515, 24.437], [2.15, 6.02, 24.383], [0.97, 2.434, 20.524], [7.808, 5.956, 19.238], [3.516, 9.519, 22.909], [7.398, 9.521, 24.381], [6.103, 7.768, 24.011], [0.852, 4.264, 24.012], [4.626, 0.77, 22.625], [2.098, 7.77, 22.424], [0.851, 7.766, 24.011], [6.62, 4.306, 18.743], [8.925, 0.801, 18.94], [0.854, 0.765, 24.012], [8.766, 9.518, 22.909], [4.703, 6.094, 16.778], [4.748, 8.806, 15.057], [9.878, 0.767, 22.624], [5.19, 0.835, 20.413], [7.348, 7.766, 22.424], [0.853, 5.994, 20.907], [2.149, 9.518, 24.382], [9.022, 9.446, 20.725], [7.4, 6.021, 24.384], [6.29, 2.615, 20.64], [1.005, 9.507, 20.588], [5.156, 4.266, 20.223], [3.992, 3.91, 18.491], [1.599, 7.605, 19.061], [10.476, 7.761, 20.459], [10.45, 4.227, 20.453], [3.515, 6.022, 22.91], [6.101, 0.768, 24.012], [4.958, 9.518, 24.436], [7.396, 2.518, 24.381], [2.438, 2.438, 19.092], [5.257, 7.864, 20.272], [10.209, 6.016, 24.434], [2.098, 4.269, 22.426], [3.776, 6.02, 20.604], [8.765, 2.516, 22.91], [8.766, 6.016, 22.909], [4.956, 2.522, 24.437], [6.344, 9.596, 20.205], [6.345, 9.844, 17.191], [4.237, 8.212, 18.572], [9.876, 4.264, 22.625], [2.61, 9.569, 17.085], [3.516, 2.521, 22.909], [7.348, 0.768, 22.425], [6.105, 0.754, 14.875], [6.101, 4.27, 24.013], [7.829, 2.639, 19.193], [7.346, 4.27, 22.426], [8.943, 5.984, 20.842], [2.098, 0.771, 22.424], [9.877, 7.767, 22.622], [2.55, 9.486, 19.145], [6.23, 6.049, 20.519], [6.389, 1.23, 18.731], [10.386, 0.71, 20.349], [3.766, 2.609, 20.743], [4.627, 7.77, 22.623], [10.208, 9.516, 24.436], [7.984, 9.421, 18.899], [9.136, 4.295, 18.89], [5.385, 8.008, 16.839], [3.86, 9.456, 20.809], [9.161, 7.622, 18.885], [9.028, 2.548, 20.819], [4.651, 10.46, 13.977], [1.917, 9.979, 13.17], [4.271, 4.917, 14.357], [3.819, 0.77, 18.966], [5.604, 5.855, 13.545], [9.096, 7.92, 15.965], [0.856, 5.008, 14.104], [1.027, 3.6, 15.214], [9.818, 3.198, 15.825], [2.297, 4.623, 16.25], [2.208, 2.164, 16.958], [3.488, 0.752, 15.255], [5.824, 1.134, 16.861], [4.11, 4.332, 16.475], [2.232, 5.972, 19.622], [8.909, 0.855, 14.919], [7.276, 7.468, 15.863], [1.789, 0.491, 16.192], [1.528, 4.359, 19.08], [7.546, 2.159, 16.752], [4.132, 2.087, 12.656]]}, "run_times": ["melt and quench of 2 cells with the learned potential PET-MAD, 64 runs (167 atoms): 2,304 to 5,700 s each on 4 vCPUs (AMD EPYC, Intel Xeon).", "r²SCAN relaxation, 128 runs (167 atoms): 124 to 1,288 s each on 16 vCPUs (AMD EPYC, Intel Xeon).", "HSE06 single point, 3 runs (167 atoms): 437 to 602 s each on 16 vCPUs (AMD EPYC)."]}